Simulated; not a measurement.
{"formula": "Ho2GeI2", "space_group": "R-3m", "property": "band gap", "method": {"name": "HSE06, without phonons or spin–orbit coupling", "program": "our DFT code", "known_error": "We have no test on a narrow gap among heavy atoms with 4f electrons in the core, and in our tests on 56 compounds of Tl, Pb or Bi, HSE06 without spin–orbit coupling missed the measured gap by 0.5 eV on average, and was usually too wide."}, "notes": ["Real 4f levels can lie within the gap, and absorb light below it.", "Coordinates of k are in the reciprocal axes of the conventional cell.", "The remaining notes are on the crystal's structure and ground state.", "Ho is calculated as trivalent, with its 4f electrons held in the core, so their moment and levels are left out. Its PAW file is pslibrary's, regenerated with an added f projector that was set by agreement with VASP.", "The ground state's values with spin–orbit coupling are our DFT code's without it, plus the changes that VASP finds in r²SCAN, since our DFT code can't add it with our PAW files that hold 4f electrons in the core."], "caution": "Some of these results are doubtful; see the notes after them.", "values": {"band_gap_eV": 0.5, "gap_type": "indirect", "valence_top_at": "Γ", "conduction_bottom_at": "zone-boundary point k = (0.5, 0, 0.5)", "least_direct_gap_eV": 0.95, "least_direct_gap_at": "zone-boundary point k = (0.5, 0, 0.5)", "band_gap_with_spin_orbit_eV": null}, "structure": {"cell": {"a": 4.18, "c": 31.461}, "sites": [["Ho", "6c", 0, 0, 0.3821], ["Ge", "3a", 0, 0, 0], ["I", "6c", 0, 0, 0.2214]], "relaxed_in": "r²SCAN+rVV10", "starting_structure": "a calculated one, made by putting other elements into a structure from the Materials Project or the Crystallography Open Database and relaxing it with the learned potential PET-OMat"}, "ground_state": {"method": "r²SCAN+rVV10", "program": "our DFT code", "energy_above_hull_meV_per_atom": 0, "band_gap_eV": 0.32, "band_gap_with_spin_orbit_eV": 0.2, "magnetic_order_without_4f_moments": "none"}, "notes_on_the_results": {"notes": ["The gap with spin–orbit coupling isn't calculated, since our PAW files with 4f electrons in the core are only scalar-relativistic. The change that VASP finds in the ground state's gap can't stand in for it, since that gap is closed or may be inverted.", "Spin–orbit coupling, which is left out, may narrow this gap, or close or invert one so narrow.", "The remaining notes are on the crystal's structure and ground state.", "Learned potentials relaxed some other structures of this formula and put them higher, and DFT didn't calculate them, so one may still be lower.", "The ground state's band edges weren't searched for again with spin–orbit coupling, so its gap with that may be too wide."]}, "run_times": {"this_property": ["Our DFT code, HSE06 single point with band energies (5 atoms, 100 k-points, bands at 2 k-points): 51 s on 16 vCPUs (Intel Xeon)."]}}